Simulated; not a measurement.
{"formula": "Ta3W", "space_group": "Fm-3m", "property": "surface energy and work function", "of": {"face": "(1 1 1)", "termination": "half a plane of Ta, with Ta at 0.94 Å and W at 1.88 Å beneath it as cut"}, "method": {"name": "r²SCAN on a slab", "program": "dft", "known_error": "In our r²SCAN tests, work functions were 0.2 eV too low on average and up to 0.7 (37 faces of 16 crystals), and five elements' mean surface energies within 21% of measurement; compounds' are untested."}, "notes": ["The surface stress is rough: in our test on one face of a metal, it went from 0.8 to 1.9 N/m with the mesh and the thickness.", "The cut leaves half of one plane on each side, and a face that ends in a whole plane can have very different values.", "The cut breaks 38.0 Ta–Ta (2.83 to 3.26 Å) and 27.1 Ta–W (2.83 to 3.26 Å) bonds per nm², for the two new faces together.", "The slab is bare and stoichiometric. A learned potential (PET-OMat) chose its cut and starting positions, from which r²SCAN relaxed it. A reconstruction may have been missed, and no other thickness was tried.", "The values leave out spin–orbit coupling."], "caution": "The crystal's structure or ground state is in some doubt; see the notes after the results.", "values": {"surface_energy_J_per_m2": 3.16, "work_function_eV": 3.9, "tensile_surface_stress_averaged_over_directions_N_per_m": 2.8, "outer_atoms_move_out_from_slab_middle_A": {"Ta": -0.34}}, "structure": {"cell": {"a": 6.526}, "sites": [["Ta", "4a", 0, 0, 0], ["Ta", "8c", 0.25, 0.25, 0.25], ["W", "4b", 0.5, 0.5, 0.5]], "relaxed_in": "r²SCAN", "starting_structure": "an ordered model of a disordered alloy, made by putting other elements into a structure from the Materials Project or the Crystallography Open Database and relaxing it with the learned potential PET-OMat", "slab": {"atoms": 32, "thickness_A": 15.1, "surface_cell": {"a": 4.61, "b": 7.99, "gamma": 90.0}}}, "ground_state": {"method": "r²SCAN", "program": "dft", "energy_above_hull_meV_per_atom": 24, "magnetic_order": "none"}, "notes_on_the_results": {"notes": ["Another cut of this face gives 3.22 J/m², as the mean of its two sides.", "The remaining notes are on the crystal's structure and ground state.", "The crystal lies 24 meV per atom above another structure of this formula, one from Alexandria in space group Immm."]}, "run_times": {"this_property": ["The learned potential PET-OMat, first guess at the structure, which DFT may not use (4 atoms): 7 s on 4 vCPUs (Intel Xeon).", "The learned potential PET-OMat, screening and relaxations of candidate slabs, 3 runs (at most 112 atoms): from 21 s (1 face) to 48 s (8 faces) on 16 vCPUs (Intel Xeon), summing to 97 s.", "r²SCAN relaxation in a fixed cell (28 atoms, 48 k-points, cell with vacuum, 5 steps): 3.3 min on 4 vCPUs (Intel Xeon Platinum 8375C).", "r²SCAN relaxation in a fixed cell, 3 runs (cell with vacuum): from 15 s (20 atoms, 64 k-points, 5 steps) to 37 s (32 atoms, 40 k-points, 7 steps) on 16 vCPUs, summing to 71 s.", "r²SCAN single point, 7 runs: from 19 s (4 atoms, 2,592 k-points) to 5.9 min (32 atoms, 84 k-points, cell with vacuum) on 4 vCPUs, summing to 12 min.", "r²SCAN single point (20 atoms, 144 k-points, cell with vacuum): 17 s on 16 vCPUs (AMD EPYC).", "Together these used 1.9 vCPU-hours.", "These runs were for 4 cuts of its faces together."]}}